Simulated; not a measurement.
{"formula": "LaAcTh2Sb4", "space_group": "P2/m", "property": "plasma frequency and Fermi velocity", "method": {"name": "r²SCAN+rVV10", "program": "The DFT code and BoltzTraP2 26.3.1", "known_error": "In our tests on 28 metals, its plasma frequencies missed the measured ones by 13% in the median and were mostly too high, most of all in the magnets Fe and FeSn, at 1.7 and 2.6 times the measured."}, "notes": ["The sums over the Fermi surface are at 300 K, without spin–orbit coupling. The plasma frequency is Drude's, unscreened. All electrons are taken to have one mean free path λ, which isn't calculated. Correlations that make electrons heavier are left out."], "caution": "Some of these results are doubtful; see the notes after them.", "values": {"plasma_frequency_eV": 3.76, "rms_fermi_velocity_1e5_m_per_s": 6.34, "resistivity_times_mean_free_path_1e-16_ohm_m2": 22.6, "lowest_plasma_frequency_eV": 3.65, "highest_plasma_frequency_eV": 3.88, "resistivity_times_mean_free_path_along_best_axis_1e-16_ohm_m2": 21.6, "resistivity_times_mean_free_path_along_worst_axis_1e-16_ohm_m2": 23.7}, "structure": {"cell": {"a": 7.933, "b": 4.58, "c": 7.978, "beta": 109.36}, "sites": [["La", "1a", 0, 0, 0], ["Ac", "1e", 0.5, 0.5, 0], ["Th", "1f", 0, 0.5, 0.5], ["Th", "1g", 0.5, 0, 0.5], ["Sb", "2m", 0.2416, 0, 0.7364], ["Sb", "2n", 0.2498, 0.5, 0.2605]], "relaxed_in": "r²SCAN+rVV10", "starting_structure": "a calculated one from the Alexandria database"}, "ground_state": {"method": "r²SCAN+rVV10", "program": "dft", "energy_above_hull_meV_per_atom": 3, "magnetic_order": "none"}, "notes_on_the_results": {"notes": ["The plasma frequency is 3.88 eV at 5° from the normal to the ab plane, 3.75 at 5° from a and 3.65 along b, with a root mean square of 3.76. On their own k-mesh, these sums have 0.46 states per eV and atom at the Fermi level.", "The resistivity times λ is 21.6 × 10⁻¹⁶ Ω m² at 8° from the normal to the ab plane, 22.6 at 8° from a and 23.7 along b, with a harmonic mean of 22.6.", "A check of the slopes at some points suggests that the interpolation makes the plasma frequency about 3% too low."]}, "run_times": {"this_property": ["r²SCAN+rVV10 single point with band energies, 17 runs (8 atoms, 168 k-points): from 27 s (bands at 78 k-points) to 5.0 min (bands at 1,899 k-points) on 16 vCPUs (Intel Xeon), summing to 38 min.", "BoltzTraP2, band interpolation and Boltzmann transport, 4 runs (8 atoms, 4 bands): from 3 s (78 irreducible k-points) to 9 s (1,486 irreducible k-points) on 4 vCPUs (AMD EPYC), summing to 21 s.", "BoltzTraP2, band interpolation and Boltzmann transport, 2 runs (8 atoms, 4 bands): 32 s (4,116 irreducible k-points) and 7.7 min (11,398 irreducible k-points) on 32 vCPUs (AMD EPYC).", "Together these used 15 vCPU-hours."]}}